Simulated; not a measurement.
{"formula": "Cu12Sb4S13", "space_group": "I-43m", "property": "relaxed structure and ground state", "method": {"name": "PBE0", "program": "dft", "in_general": "The crystal is relaxed with density functional theory in a plane-wave PAW code, using PBE0, a hybrid functional with a quarter of exact exchange, with spin. DFT starts from a learned potential's guess (PET-MAD or PET-OMat) where that lies near the starting structure, and from the starting structure too where the guess goes far. A few collinear magnetic orders are tried wherever a moment survives, and the relaxation keeps the starting symmetry unless such an order lowers it. All this is at 0 K, for perfectly ordered crystals, without zero-point energy, spin–orbit coupling, a Hubbard U or long-range dispersion forces. Here r²SCAN relaxes each crystal first and searches its magnetic orders. PBE0 then relaxes it again on a coarser k-mesh, and its energy is corrected to the usual mesh by the change that r²SCAN shows between the two. In HSE06, where we tested it, that leaves an error of about 2 meV per atom in an insulator, and up to 20 in a metal. Where both functionals give a crystal no moments and a gap of over 0.15 eV, and r²SCAN shows that the coarser mesh displaces its structure, that is corrected in the same way."}, "notes": ["PBE0 began from r²SCAN's result, and ran on a coarser k-mesh. Its energy is corrected to the usual mesh by the change that r²SCAN shows between the two, which in a metal leaves it uncertain by 5 to 20 meV per atom."], "values": {"volume_Å3_per_atom": 19.34, "density_g_per_cm3": 4.93, "formation_energy_eV_per_atom": -0.311, "band_gap_eV": 0.0, "magnetic_order": "ferromagnetic", "net_spin_moment_μB_per_formula_unit": 2.0, "largest_atomic_spin_moment_μB": 0.14}, "structure": {"cell": {"a": 10.39}, "sites": [["Cu", "12d", 0.25, 0.5, 0], ["Cu", "12e", 0.2206, 0, 0], ["Sb", "8c", 0.2324, 0.2324, 0.2324], ["S", "2a", 0, 0, 0], ["S", "24g", 0.1166, 0.1166, 0.6361]], "relaxed_in": "PBE0", "starting_structure": "a measured one from the Crystallography Open Database", "before_relaxation": {"space_group": "I-43m", "cell": {"a": 10.329}, "sites": [["Cu", "12d", 0.25, 0.5, 0], ["Cu", "12e", 0.2178, 0, 0], ["Sb", "8c", 0.2313, 0.2313, 0.2313], ["S", "2a", 0, 0, 0], ["S", "24g", 0.116, 0.116, 0.6369]]}}, "measured": ["Measured at 295 K: a = 10.329 Å (Pfitzner et al., Acta Crystallographica B, 1997; COD 2101864). The relaxed volume is 1.8% larger. In the measured cell, the relaxed fractional coordinates put every atom within 0.03 Å of its measured place."], "notes_on_the_results": {"notes": ["Relaxed Cu₁₂Sb₄S₁₃: space group I-43m, 29 atoms in the primitive cell, 19.34 Å³ per atom, 4.93 g/cm³", "Neighbours: Cu1 has 4 S at 2.32 Å [CuS₄ tetrahedron]. Cu2 has 3 S (2 at 2.27 and 1 at 2.29 Å) [distorted CuS₃ trigonal plane]. Sb has 3 S at 2.43 Å [SbS₃ trigonal pyramid]. S1 has 6 Cu at 2.29 Å. S2 has 3 Cu (1 at 2.27 and 2 at 2.32 Å) and 1 Sb at 2.43 Å. The shortest Cu–Cu distance is 3.24 Å and Cu–Sb 3.42 Å.", "Formation energy: −0.311 eV per atom, from fcc Cu (space group Fm-3m), rhombohedral Sb (space group R-3m) and orthorhombic S₈ (space group Fddd).", "Magnetism: ferromagnetic, with a net moment of 2.00 μB per formula unit (μ₀M = 0.042 T). The moments within atomic spheres, whose radii are about 0.4 of each atom's shortest bond and so grow with it, are Cu1 0.14, Cu2 0.04, S2 0.06 μB. This order is the lowest that a search in r²SCAN found from 14 collinear starts. In r²SCAN itself, the best order with opposed spins lies 6.1 meV per magnetic atom above parallel spins.", "r²SCAN had relaxed the crystal to 18.87 Å³ per atom.", "Band gap (PBE0): none, so it is a metal."]}, "run_times": {"this_calculation": ["r²SCAN single point, 9 runs (29 atoms): from 21 s (3×3×3 k-mesh) to 2.6 min (3×3×3 k-mesh, spin-polarised) on 4 vCPUs, summing to 14 min.", "r²SCAN single point, 17 runs: from 18 s (29 atoms, 6×6×6 k-mesh) to 6.2 min (29 atoms, 3×3×3 k-mesh, spin-polarised, light settings) on 16 vCPUs, summing to 32 min.", "r²SCAN relaxation (29 atoms, 5×5×5 k-mesh, spin-polarised, 7 steps): 2.6 min on 16 vCPUs (AMD EPYC).", "r²SCAN+U single point, 2 runs (29 atoms): 27 s (4×4×4 k-mesh, light settings) and 74 s (3×3×3 k-mesh, spin-polarised) on 4 vCPUs (AMD EPYC).", "r²SCAN+U single point, 9 runs: from 24 s (29 atoms, 4×4×4 k-mesh, spin-polarised, light settings) to 3.8 min (58 atoms, 32 k-points, spin-polarised, light settings) on 16 vCPUs, summing to 13 min.", "PBE0 single point, 4 runs (29 atoms, 3×3×3 k-mesh): from 3.0 min to 14 min (spin-polarised) on 32 vCPUs (Intel Xeon), summing to 29 min.", "PBEsol+U single point (29 atoms, 2×2×2 k-mesh, spin-polarised): 33 s on 4 vCPUs (AMD EPYC).", "PBE0 relaxation, 2 runs (29 atoms, 3×3×3 k-mesh, 6 steps): 5.5 min and 26 min (spin-polarised) on 32 vCPUs.", "Together these used 46 vCPU-hours."]}}